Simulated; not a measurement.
{"formula": "Sn4PTe2Se", "space_group": "P2/m", "property": "Mössbauer parameters", "of": {"nucleus": "119Sn"}, "method": {"name": "r²SCAN+rVV10", "program": "dft", "known_error": "In our tests its isomer shifts missed 27 measured ones by 0.12 mm/s on average, and its splittings were typically a quarter off, and too large for tin(II)."}, "notes": ["The parameters are for atoms at rest. Velocities are for the γ ray of 23.87 keV. The splitting has the sign of eQVzz, for the excited level's tabulated quadrupole moment Q of −132 mb (Stone, IAEA, INDC(NDS)-0833, 2021). A site's number counts its element's sites in the structure's order.", "The isomer shift is against CaSnO₃ or SnO₂, from the density at the nucleus by a straight line that is fitted to the measured shifts of 27 sites. How well it ranks similar crystals hasn't been tested.", "Spin–orbit coupling is left out, which can move the gradients at and beside Sn and Te. In our tests it moved some heavy elements' by next to nothing, and Bi's in Bi₂Se₃ by over half."], "values": {"sites": {"Sn1": {"isomer_shift_mm_per_s": 3.32, "quadrupole_splitting_mm_per_s": 0.44, "Vzz_1e21_V_per_m2": -5.26, "asymmetry": 0.02, "Vzz_axis": "along its bonds to P and Te"}, "Sn2": {"isomer_shift_mm_per_s": 3.14, "quadrupole_splitting_mm_per_s": -0.48, "Vzz_1e21_V_per_m2": 5.72, "asymmetry": 0.25, "Vzz_axis": "along its bonds to Se and Te"}}, "mean_isomer_shift_mm_per_s": 3.23}, "structure": {"cell": {"a": 7.396, "b": 4.215, "c": 7.439, "beta": 109.1}, "sites": [["Sn", "2m", 0.2475, 0, 0.7735], ["Sn", "2n", 0.2297, 0.5, 0.2208], ["P", "1a", 0, 0, 0], ["Te", "1f", 0, 0.5, 0.5], ["Te", "1g", 0.5, 0, 0.5], ["Se", "1e", 0.5, 0.5, 0]], "relaxed_in": "r²SCAN+rVV10", "starting_structure": "a calculated one from the Alexandria database"}, "ground_state": {"method": "r²SCAN+rVV10", "program": "dft", "energy_above_hull_meV_per_atom": 63, "magnetic_order": "none"}, "notes_on_the_results": {"notes": ["By Löwdin's projections, Sn1's valence shell holds 1.81 s and 1.95 p electrons, of which the p orbital along the axis of Vzz holds 0.68 electrons, and the two across it 0.63 each on average; Sn2's valence shell holds 1.77 s and 1.98 p electrons, of which the p orbital along the axis of Vzz holds 0.62 electrons, and the two across it 0.68 each on average. These counts move charge from anions to cations, so they compare only between sites with like neighbours, and to about 0.03 electron. In our tests an imbalance of under 0.2 electron followed the gradient poorly. In a few test crystals an s electron was worth about +3.6 mm/s of shift, and a p electron −0.4."]}, "run_times": {"this_property": ["r²SCAN+rVV10 single point with electric field gradients, 2 runs (8 atoms): 19 s (864 k-points) and 34 s (1,760 k-points) on 16 vCPUs (Intel Xeon).", "r²SCAN+rVV10 single point (8 atoms, 384 k-points): 24 s on 16 vCPUs (Intel Xeon).", "Together these used 21 vCPU-minutes."]}}